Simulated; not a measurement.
{"title": "Ca dissolved in IrSi", "series": ["Ca in silicides, on a metal's site", "Ca in silicides, on a non-metal's site", "Guests in IrSi, on the Ir site", "Guests in IrSi, on the Si site"], "method": "Plane-wave PAW DFT in our DFT code, in a neutral periodic cell of the ideal crystal, of fixed size, at 0 K, with no zero-point energy or spin–orbit coupling. The learned potential PET-OMat-S 1.0 proposed starting structures, and gives none of the values. r²SCAN relaxed them with quicker settings: a 2×2×2 k-mesh, a smearing of 0.2 eV, coarser grids, larger cores for a host's late metals, and plane waves that fade out around 390 eV. r²SCAN's energies are single points at those structures, on a 6×6×5 mesh (interpolated from a coarser one) with that cutoff at 570 eV and a search for lower electronic and magnetic states, and are extrapolated from a smearing of 0.1 eV to none. PBEsol, RPBE and optB86b-vdW gave single points on the coarse mesh, with spin only where r²SCAN has moments and with those structures stretched to each one's own lattice, and take r²SCAN's correction for the mesh.", "definitions": "A solution energy is that of putting one guest atom in the crystal, and is positive where that costs energy. The guest comes from face-centred cubic Ca. A removed host atom goes to a reservoir at either of two limits. Each is where the host meets that pure element (face-centred cubic Ir; diamond-cubic Si) or, if that comes first, where the other element's vacancies cost nothing. Each method has its own limits, which are named as in r²SCAN. These are outer bounds, which ignore antisites, the host's other compounds and any that the guest would form. A relaxation volume is by how much the defect would swell the crystal at a fixed shape (which the bulk modulus also assumes), from the cell's pressure. The strain energy is roughly what that swelling would take off the solution energy, and hasn't been taken off. A route's highest saddle includes the making of any vacancy, and so is its activation energy in equilibrium, along its easiest direction. Routes and sites that aren't listed aren't compared, and may be lower.", "known_errors": "These solution energies haven't been checked against measurements. In compounds, activation energies were on average 51% off the measured ones, and 9 of 10 were too high. That misses our mark for the values. In tests, a final mesh 1.6 times as dense moved 9 solution energies by 0.03 eV on average (0.9% of their size, and 0.06 eV at most). Cells of twice the size moved 15 solution energies by 0.05 eV on average (1.4% of their size, and 0.19 eV at most). VASP in our DFT code's place moved 9 solution energies by 0.01 eV on average (0.3% of their size, and 0.03 eV at most).", "doubts": ["Some of these results are doubtful; see the notes after them."], "host": {"name": "IrSi", "structure": "MnP type", "space_group": "Pnma (62)", "r²SCAN lattice constants, Å": [5.54, 3.259, 6.265], "r²SCAN bulk modulus, GPa": 242, "supercell": "96 sites, at least 11.61 Å from their images", "formation energy, eV per atom": {"r²SCAN": -0.73, "PBEsol": -0.73, "RPBE": -0.66, "optB86b-vdW": -0.65}, "r²SCAN mean Bader charges, e": {"Ir": -1.32, "Si": 1.32}, "r²SCAN chemical potentials, in eV from the pure elements'": {"Ir-rich": {"Ir": 0.0, "Si": -1.46}, "Si-rich": {"Ir": -1.46, "Si": 0.0}}}, "sites": {"on the Ir site": {"solution energy, eV": {"against pure Ir": {"r²SCAN": 1.93, "PBEsol": 1.91, "RPBE": 1.89, "optB86b-vdW": 1.48}, "Ir-rich": {"r²SCAN": 1.93, "PBEsol": 1.91, "RPBE": 1.89, "optB86b-vdW": 1.48}, "Si-rich": {"r²SCAN": 0.46, "PBEsol": 0.46, "RPBE": 0.56, "optB86b-vdW": 0.19}}, "in r²SCAN": {"guest's nearest atoms' distances, Å": {"Si": [2.69, 2.69, 2.7, 2.7, 2.7, 2.93], "Ir": [2.8, 2.85, 2.95, 2.95, 3.22, 3.22]}, "guest's Bader charge, e": 1.25, "guest's Bader volume, Å³": 10.7, "guest's moment, μB": 0.0, "relaxation volume, Å³": 13.5, "those distances in the perfect crystal, Å": {"Si": [2.4, 2.4, 2.46, 2.56, 2.56], "Ir": [2.83, 2.83, 3.04, 3.04]}, "guest's distance from the site, Å": 0.11, "largest move of a host atom, Å": 0.46, "strain energy of the fixed cell, eV": 0.1, "atoms around the guest (x y z from it, Å)": "Si 1.87 1.77 -0.80; Si 1.87 -1.77 -0.80; Si -1.23 1.77 1.62; Si -1.22 -1.77 1.62; Si -2.02 0.00 -1.79; Ir 2.72 0.00 0.64; Ir -2.77 -0.01 0.68; Si 1.35 0.00 2.60; Ir -0.05 1.64 -2.45; Ir -0.05 -1.64 -2.46; Ir -0.03 3.21 0.11; Ir -0.03 -3.22 0.11"}}, "on the Si site": {"solution energy, eV": {"against pure Si": {"r²SCAN": 2.75, "PBEsol": 2.85, "RPBE": 2.75, "optB86b-vdW": 2.42}, "Ir-rich": {"r²SCAN": 1.29, "PBEsol": 1.4, "RPBE": 1.43, "optB86b-vdW": 1.12}, "Si-rich": {"r²SCAN": 2.75, "PBEsol": 2.85, "RPBE": 2.75, "optB86b-vdW": 2.42}}, "in r²SCAN": {"guest's nearest atoms' distances, Å": {"Ir": [2.67, 2.67, 2.67, 2.68, 2.76, 2.85], "Si": [2.88, 2.89, 3.22, 3.31, 3.32, 3.38, 3.38, 3.38]}, "guest's Bader charge, e": 1.26, "guest's Bader volume, Å³": 10.6, "guest's moment, μB": 0.0, "relaxation volume, Å³": 11.8, "those distances in the perfect crystal, Å": {"Ir": [2.4, 2.4, 2.46, 2.56, 2.56], "Si": [2.71, 2.71]}, "guest's distance from the site, Å": 0.31, "largest move of a host atom, Å": 0.41, "strain energy of the fixed cell, eV": 0.08, "atoms around the guest (x y z from it, Å)": "Ir -1.22 2.00 1.29; Ir 1.72 1.94 0.66; Ir -1.22 -2.00 1.29; Ir 1.72 -1.94 0.66; Ir 1.76 -0.01 -2.12; Ir -1.14 -0.01 -2.61; Si -2.15 1.62 -1.04; Si -2.15 -1.62 -1.04; Si 2.59 0.00 1.93; Si -0.07 3.29 -0.32; Si -0.07 -3.30 -0.32; Si -2.78 0.00 1.92; Si 0.64 -1.70 2.85; Si 0.64 1.70 2.85"}}}, "compared": {"Ir-rich": {"lowest of these sites": {"r²SCAN": "Si site", "PBEsol": "Si site", "RPBE": "Si site", "optB86b-vdW": "Si site"}, "each route's highest saddle over the guest on its lowest site, eV": {"by Si vacancies": {"PBEsol": 2.72, "RPBE": 2.23, "optB86b-vdW": 2.61}}}, "Si-rich": {"lowest of these sites": {"r²SCAN": "Ir site", "PBEsol": "Ir site", "RPBE": "Ir site", "optB86b-vdW": "Ir site"}, "each route's highest saddle over the guest on its lowest site, eV": {"by Si vacancies": {"r²SCAN": 6.19, "PBEsol": 6.57, "RPBE": 5.75, "optB86b-vdW": 6.13}}}}, "notes_on_the_results": {"doubts": ["In r²SCAN the guest and a vacancy on the Si sites still attract by 0.39 eV when 4.81 Å apart. If that comes from the cell's size, that site's solution, binding and activation energies are off by up to as much.", "The route by Si vacancies has doubts, which its own record lists."]}, "run_times": ["r²SCAN relaxation of the perfect supercell, in our DFT code (96 atoms): 40 s on 16 vCPUs (AMD EPYC).", "r²SCAN single points at the full cutoff, on the fine mesh with a search for lower electronic states, and on the coarse mesh, in our DFT code, 3 runs (96 atoms): 34 to 37 s each on one H100.", "single points in PBEsol, RPBE, optB86b-vdW, in our DFT code, 3 runs (96 atoms): 12 to 13 s each on one H100.", "relaxations of a reference crystal or molecule in each functional, in our DFT code, 8 runs (1 to 8 atoms): 8 to 105 s each on 8 vCPUs (AMD EPYC, AMD EPYC 9755, Intel Xeon Platinum 8488C).", "a search for single sites' forms with the learned potential PET-OMat-S 1.0, which only proposes structures, 2 runs (96 atoms): 46 to 47 s each on 4 vCPUs (AMD EPYC, Intel Xeon).", "r²SCAN relaxations of one site, in our DFT code, 2 runs (96 atoms): 47 to 75 s each on 8 vCPUs (AMD EPYC 9755)."]}